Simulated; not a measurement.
{"formula": "NaV2Se3S", "space_group": "Pm", "property": "band gap", "method": {"name": "HSE06, without phonons or spin–orbit coupling", "program": "dft", "known_error": "In our tests on 44 magnetic insulators of 3d metals, HSE06 missed the measured gap, mostly an edge of absorption, by 0.7 eV on average, and was usually too wide."}, "notes": ["The least direct gap is taken within one spin.", "HSE06 can open a false gap in a magnetic chalcogenide, pnictide or intermetallic compound of V, Cr, Fe, Co or Ni that is really a metal, or make a real gap far too wide: in one of our tests three times the measured one.", "Coordinates of k are in the reciprocal axes of the conventional cell.", "The remaining notes are on the crystal's structure and ground state.", "r²SCAN can give a metal moments that are too large, or that the real one lacks, and can choose the wrong order."], "caution": "Some of these results are doubtful; see the notes after them.", "structure": {"cell": {"a": 6.079, "b": 3.53, "c": 7.691, "beta": 109.13}, "sites": [["Na", "1a", 0, 0, 0], ["V", "1a", 0.1493, 0, 0.4933], ["V", "1b", 0.7069, 0.5, 0.4756], ["Se", "1a", 0.5886, 0, 0.6725], ["Se", "1b", 0.1058, 0.5, 0.7092], ["Se", "1b", 0.2719, 0.5, 0.2982], ["S", "1a", 0.7713, 0, 0.2864]], "relaxed_in": "r²SCAN", "starting_structure": "a calculated one, made by putting other elements into a structure from the Materials Project or the Crystallography Open Database and relaxing it with the learned potential PET-OMat"}, "values": {"band_gap_eV": 0.3, "gap_type": "between opposite spins", "valence_top_at": "zone-boundary point k = (0, 0, 0.5)", "conduction_bottom_at": "zone-boundary point k = (0.5, 0, 0)", "least_direct_gap_eV": 0.4, "least_direct_gap_at": "Γ"}, "ground_state": {"method": "r²SCAN", "program": "dft", "energy_above_hull_meV_per_atom": 14, "band_gap_eV": 0.0, "magnetic_order": "ferromagnetic", "kind_of_order_is_decided_in_this_method": false}, "notes_on_the_results": {"notes": ["The valence top is in the minority spin, and the conduction bottom in the other.", "HSE06's state is the lower of two that were found with the d or f orbitals filled differently, by 3 meV per atom.", "The remaining notes are on the crystal's structure and ground state.", "The magnetic order is undecided, since the lowest states are too close to rank with confidence.", "The ground state's bands, in r²SCAN, touch or overlap only slightly, and that functional can close a real gap."]}, "run_times": {"this_property": ["HSE06 single point with band energies, 3 runs (7 atoms, 96 k-points, spin-polarised): from 1.9 min (bands at 9 k-points) to 2.9 min (bands at 7 k-points) on 16 vCPUs (Intel Xeon), summing to 7.1 min.", "PBEsol+U single point, 6 runs (7 atoms, 18 k-points, spin-polarised): 9 to 28 s each on 4 vCPUs (Intel Xeon), summing to 2.1 min.", "PBEsol+U search for the lowest filling of the orbitals (7 atoms, 18 k-points, spin-polarised, light settings): 1.9 min on 4 vCPUs (Intel Xeon).", "Together these used 2.2 vCPU-hours."]}}